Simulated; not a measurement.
{"formula": "LaCu3Te3", "space_group": "R-3", "property": "orbital make-up of the electronic states", "method": {"name": "r²SCAN+rVV10, with Löwdin's projections of the states", "program": "our DFT code", "known_error": "In our tests on 61 crystals, our DFT code and VASP agreed within 0.05 eV on a centre and 1 point on a share nine times in ten, but another choice of orbitals often changes a share by 10 to 60% of itself, and typically moves a centre by 0.1 eV, or by 0.3 for an early metal's d and 0.7 for a metal's p."}, "notes": ["Our DFT code projects the states on free atoms' orbitals, made orthogonal by Löwdin's method, and our own script averages over energy, so counts and shares are approximate.", "A shell's centre is the mean energy of the middle 80% of its filled states, over all its element's atoms, and its marks are the means around their 10% and 90% points. Its count includes its share of the bonds, so a formally empty shell has one too.", "Energies are from the valence-band top, and states are counted down to −12 eV, or −17 for La 5d, Te 5s and Te 5p. A shell may have gaps between its marks, so its centre is a mean and needn't be a level. Weight in a distant band can pull a mark far out, and the centre too.", "The shares of the highest filled and the lowest empty state are means over any states that are degenerate with them. Those within 0.3 eV can differ, since a flatter band nearby can outweigh that state.", "The rest of the states lies in shells that aren't named, such as most elements' outer s, or in no orbital, as between the atoms. Most metals' empty p shells aren't projected on, so their neighbours' counts and shares take in part of that weight.", "The d shell of La is wide enough to take in part of the neighbours' states, so its weight in the filled states can be too high.", "The f shell of La is empty in the free atom, so its count is mixed in from other states, and its weight in the filled states depends much on the projection.", "r²SCAN puts the empty f levels of La too low, so their share of the lowest empty states can be too high.", "These states are calculated without spin–orbit coupling, which would split Te 5p.", "The remaining notes are on the crystal's structure and ground state.", "r²SCAN+rVV10 puts Cu's and Ag's filled d levels too high, so such a compound's gap is typically 0.6 to 1.1 eV too narrow, and can close.", "With spin–orbit coupling a gap in r²SCAN+rVV10 is usually too narrow, so it needn't be nearer the real one than the gap without."], "values": {"filled_shells": {"La 5d": {"electrons_per_atom": 2.1, "centre_eV": null, "lower_mark_eV": null, "upper_mark_eV": -1.0}, "La 4f": {"electrons_per_atom": 0.2, "centre_eV": -1.7, "lower_mark_eV": -4.6, "upper_mark_eV": -0.4}, "Cu 3d": {"electrons_per_atom": 9.8, "centre_eV": -2.61, "lower_mark_eV": -3.9, "upper_mark_eV": -1.5}, "Te 5s": {"electrons_per_atom": 1.7, "centre_eV": -11.8, "lower_mark_eV": -12.3, "upper_mark_eV": -8.9}, "Te 5p": {"electrons_per_atom": 4.6, "centre_eV": -3.44, "lower_mark_eV": -5.3, "upper_mark_eV": -0.9}}, "shares_within_0.3_eV_of_the_valence_band_top_percent": {"Te 5p": 55, "Cu 3d": 30, "La 4f": 7, "La 5d": 4, "Te 5s": 1, "the rest": 3}, "shares_within_0.3_eV_of_the_conduction_band_bottom_percent": {"La 5d": 64, "Te 5p": 11, "Cu 3d": 7, "La 4f": 5, "Te 5s": 1, "the rest": 12}, "shares_of_the_highest_filled_state_percent": {"Te 5p": 59, "Cu 3d": 28, "La 4f": 10, "the rest": 2}, "shares_of_the_lowest_empty_state_percent": {"La 5d": 75, "Te 5p": 7, "Cu 3d": 6, "La 4f": 2, "the rest": 10}}, "structure": {"cell": {"a": 7.476, "c": 21.628}, "sites": [["La", "6c", 0, 0, 0.166], ["Cu", "18f", 0.0087, 0.3623, 0.6241], ["Te", "18f", 0.0025, 0.3155, 0.4128]], "relaxed_in": "r²SCAN+rVV10", "starting_structure": "a calculated one from the Alexandria database"}, "ground_state": {"method": "r²SCAN+rVV10", "program": "our DFT code", "energy_above_hull_meV_per_atom": 74, "magnetic_order": "none"}, "notes_on_the_results": {"notes": ["Part of La 5d lies far down, among the s bands, which pull its lower mark down to −9.3 eV, and can pull its centre too, which comes out at −3.25 eV, so neither is given as a value."]}, "run_times": {"this_property": ["Our DFT code, r²SCAN+rVV10 single point with density of states (14 atoms, 5×5×5 k-mesh, 9×9×9 k-mesh for the density of states): 97 s on 16 vCPUs (Intel Xeon)."]}}